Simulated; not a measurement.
{"formula": "CoGa2TeO6", "space_group": "C2/c", "property": "magnetic ground state among collinear orders", "method": {"name": "r²SCAN+U (U = 2.3 eV on Co)", "program": "dft", "known_error": "On oxides and halides with a U in our tests, it told rightly whether a magnet has a net moment or is an antiferromagnet in 158 of 184, missed measured ordered moments by 0.3 μB on average, and gave an order to 10 of 11 that really have none. Its competing phases and elements may have used any of our builds. Put on one zero, their energies agreed within 0.13 meV per atom in nine of ten, but about one magnetic run in fifty ended in another state."}, "notes": ["The moments are spins alone, and a site's is that within a sphere whose radius is about 0.4 of its atom's shortest bond.", "A label such as O1 counts that element's sites, in the structure's order.", "The values with spin–orbit coupling rest on a further run, with no atom moved and the spins started along c. All the others leave it out.", "In our tests on oxides, the gap in r²SCAN with a U missed measured ones by 0.5 eV on average, and was about as often too wide as too narrow."], "caution": "Some of these results are doubtful; see the notes after them.", "structure": {"cell": {"a": 10.338, "b": 8.643, "c": 5.548, "beta": 103.12}, "sites": [["Co", "4e", 0, 0.0939, 0.25], ["Ga", "8f", 0.2115, 0.4024, 0.2643], ["Te", "4e", 0, 0.7185, 0.25], ["O", "8f", 0.1001, 0.1083, 0.6425], ["O", "8f", 0.1172, 0.2366, 0.1029], ["O", "8f", 0.1647, 0.4312, 0.558]], "relaxed_in": "r²SCAN+U (U = 2.3 eV on Co)", "starting_structure": "a calculated one from the Alexandria database"}, "values": {"magnetic_order": "antiferromagnetic", "kind_of_order_is_decided_in_this_method": true, "net_moment_μB_per_formula_unit": 0.0, "site_moments_μB": {"Co": [2.59, -2.59], "O1": [0.04, -0.04, 0.0], "O2": [0.03, -0.03]}, "with_spin_orbit": {"sizes_of_spin_moments_μB": {"Co": 2.59}}, "without_it_on_the_same_k_points": {"sizes_of_spin_moments_μB": {"Co": 2.59}}, "list_of_orders": [{"order": "the ground state's order (spins opposed in half of the Co–Co pairs at 3.21 Å and none at 5.93 Å)", "energy_meV_per_magnetic_atom": -0.9}, {"order": "spins opposed in half of the Co–Co pairs at 3.21 Å and all at 5.93 Å", "energy_meV_per_magnetic_atom": -0.8}, {"order": "spins opposed in none of the Co–Co pairs at 3.21 Å and all at 5.93 Å", "energy_meV_per_magnetic_atom": -0.8}, {"order": "spins opposed in half of the Co–Co pairs at 3.21 Å and half at 5.93 Å", "energy_meV_per_magnetic_atom": -0.7}, {"order": "parallel spins", "energy_meV_per_magnetic_atom": 0}, {"order": "spins opposed in all of the Co–Co pairs at 3.21 Å and all at 5.93 Å", "energy_meV_per_magnetic_atom": 0.4}]}, "ground_state": {"method": "r²SCAN+U", "program": "dft", "energy_above_hull_meV_per_atom": 59}, "notes_on_the_results": {"notes": ["By their coarse meshes of k-points, the list's energies can be several meV off.", "Spins are opposed in half of the Co–Co pairs at 3.21 Å. The spins form (1 1 −1) layers 1.4 to 3.1 Å apart, two up and two down.", "This is the lowest state found from 11 collinear starts. The list's distances and energies, per Co, are from rougher runs with fewer k-points, on the structure relaxed from parallel spins. With the full k-points, and relaxed only where that promised a gain, this state lies 0.9 meV per Co below parallel spins. Relaxing this order promised next to no gain, so its structure is the one to which the parallel start relaxed. The list leaves out further states, from −0.6 up.", "The electrons with a U may settle in several states, and this is the lowest that a search found in this cell."]}}